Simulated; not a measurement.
{"formula": "PrMnSi2", "space_group": "Cmcm", "property": "magnetic ground state among collinear orders", "method": {"name": "r²SCAN", "program": "our DFT code", "known_error": "On metals of V to Ni other than oxides and halides in our tests, it told rightly whether a magnet has a net moment or is an antiferromagnet in 82 of 96, made strong magnets' net moments 14% too large on average, and gave moments to 13 of 22 that have no magnetic order. Its competing phases and elements may have used one too. Put on one zero, their energies agreed within 0.13 meV per atom in nine of ten, but about one magnetic run in fifty ended in another state."}, "notes": ["The moments are spins alone, and a site's is that within a sphere whose radius is about 0.4 of its atom's shortest bond.", "A label such as Si1 counts that element's sites, in the structure's order.", "Pr is calculated as trivalent, with its 4f electrons held in the core, so their moment and levels are left out. Its PAW file is pslibrary's, regenerated with an added f projector that was set by agreement with VASP.", "r²SCAN can give a metal moments that are too large, or that the real one lacks, and can choose the wrong order."], "caution": "Some of these results are doubtful; see the notes after them.", "structure": {"cell": {"a": 4.197, "b": 17.581, "c": 4.095}, "sites": [["Pr", "4c", 0, 0.1001, 0.25], ["Mn", "4c", 0, 0.7507, 0.25], ["Si", "4c", 0, 0.3271, 0.25], ["Si", "4c", 0, 0.4654, 0.25]], "relaxed_in": "r²SCAN", "starting_structure": "a calculated one from the Materials Project"}, "values": {"magnetic_order_without_4f_moments": "antiferromagnetic", "kind_of_order_is_decided_in_this_method": true, "net_moment_without_4f_moments_μB_per_formula_unit": 0.0, "site_moments_without_4f_moments_μB": {"Mn": [3.31, -3.31], "Si1": [0.04, -0.04]}, "list_of_orders": [{"order": "the ground state's order (spins opposed in half of the Mn–Mn pairs at 2.93 Å, none at 4.10 Å, all at 4.20 Å and none at 9.00 Å)", "energy_meV_per_magnetic_atom": -38}, {"order": "spins opposed in half of the Mn–Mn pairs at 2.93 Å, all at 4.10 Å, none at 4.20 Å and half at 9.00 Å", "energy_meV_per_magnetic_atom": -28}, {"order": "spins opposed in half of the Mn–Mn pairs at 2.93 Å, none at 4.10 Å, all at 4.20 Å and all at 9.00 Å", "energy_meV_per_magnetic_atom": -23}, {"order": "spins opposed in all of the Mn–Mn pairs at 2.93 Å, none at 4.10 Å, none at 4.20 Å and all at 9.00 Å", "energy_meV_per_magnetic_atom": -19.1}, {"order": "parallel spins", "energy_meV_per_magnetic_atom": 0}]}, "measured": ["The measured magnetic order of its Pr atoms is antiferromagnetic, at 2 K, by neutron diffraction, on a powder (Malaman et al., Journal of Magnetism and Magnetic Materials, 1990). The calculation holds the 4f electrons of Pr in the core, and so leaves out their moments. Where those moments order, they can change the other spins' order too, so the calculated order may be one that the real crystal has only when it is warmer.", "The measured ordered moment of its Pr atoms is 2.04 μB, below 35 K, by neutron diffraction (Malaman et al., Journal of Magnetism and Magnetic Materials, 1990). The calculation holds the 4f electrons of Pr in the core, and so leaves out their moments.", "A real order can be non-collinear, or repeat over a longer distance than any of the few arrangements that are calculated.", "An ordered moment that is measured by neutrons includes the orbital part, and in an antiferromagnet is lowered by zero-point fluctuations of the spins, while a calculated one is the spin within a sphere."], "ground_state": {"method": "r²SCAN", "program": "our DFT code", "energy_above_hull_meV_per_atom": 0}, "notes_on_the_results": {"notes": ["By their coarse meshes of k-points, the list's energies can be several meV off.", "Learned potentials relaxed some other structures of this formula and put them higher, and DFT didn't calculate them, so one may still be lower.", "Spins are opposed in half of the Mn–Mn pairs at 2.93 Å and in none at 4.10 Å. The spins form (110) layers 2.0 Å apart, two up and two down.", "This is the lowest state found from 21 collinear starts. The list's distances and energies, per Mn, are from rougher runs with fewer k-points, on one structure close to the final one. With the two compared states relaxed and with the full k-points, this state lies 42 meV per Mn below parallel spins. The list leaves out further states, from +0.7 up.", "In its magnetic order, a distortion shifts atoms by up to 0.04 Å, which is averaged out in the structure that is given."]}}